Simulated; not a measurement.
{"formula": "La5Nb2O12", "space_group": "C2/m", "property": "vacancy", "of": {"defect": "Nb vacancy", "charge": 0}, "method": {"name": "r²SCAN supercell, relaxed in a fixed cell", "program": "dft", "known_error": "In 25 pure metals the vacancy's energy was 0.3 eV from the measured one on average and up to 1.1 eV off, and five vacancies other than O's in compounds with a gap were 0.2 to 1.1 eV too low; no alloy or metallic compound was checked, and of magnetic compounds only two oxides, whose O vacancies were 0.3 and 0.9 eV too high."}, "notes": ["Only the neutral defect was calculated, though in a crystal with a gap a charged one may cost less.", "The remaining notes are on the crystal's structure and ground state.", "r²SCAN can choose the wrong magnetic order, or give one to a crystal that really has none."], "caution": "Some of these results are doubtful; see the notes after them.", "structure": {"cell": {"a": 12.962, "b": 6.118, "c": 7.857, "beta": 107.49}, "sites": [["La", "2a", 0, 0, 0], ["La", "4i", 0.3078, 0, 0.1408], ["La", "4i", 0.3085, 0, 0.6691], ["Nb", "4h", 0, 0.2334, 0.5], ["O", "4i", 0.0016, 0, 0.6853], ["O", "4i", 0.4989, 0, 0.6723], ["O", "8j", 0.1561, 0.2496, 0.0789], ["O", "8j", 0.1577, 0.261, 0.5776]], "relaxed_in": "r²SCAN", "starting_structure": "a calculated one from the Alexandria database"}, "values": {"formation_energy_with_its_atom_put_in_its_element_eV": null, "element_as": null, "change_of_net_moment_muB": null}, "ground_state": {"method": "r²SCAN", "program": "dft", "energy_above_hull_meV_per_atom": 13, "magnetic_order": "antiferromagnetic"}, "notes_on_the_results": {"notes": ["Another defect let the crystal relax to a form that is 5 meV per atom lower, so the crystal is unstable at 0 K, and these numbers are for the undistorted form.", "Its energy isn't settled. The electrons or holes that it frees crowd the bands of so small a supercell, which can make its energy far too high. In a supercell of 76 atoms that repeats every 10.0 Å, the calculation gave 3.68 eV for the vacancy, against bcc Nb (space group Im-3m). That is after 2.10 eV was taken off, by an estimate, for electrons or holes that crowd the bands. The cell's net moment changed by 1.00 μB. A lone vacancy's energy in this crystal may be very different, so nothing here counts as a value. A learned potential (PET-OMat) finds the crystal itself ready to distort, which may be its own error, so DFT started from the undistorted crystal. There was no general search for other minima, and one may be lower. Six further starting structures for DFT had a new bond or two between the vacancy's anions. Those gave no clearly lower form.", "The remaining notes are on the crystal's structure and ground state.", "Where a spin is spread over several atoms, as here, the gap in r²SCAN was typically about half of HSE06's in our tests."]}, "run_times": {"this_property": ["The learned potential PET-OMat, relaxations of a supercell with a vacancy (75 atoms, 1 defect position): 48 s on 16 vCPUs (Intel Xeon).", "r²SCAN relaxation in a fixed cell, 8 runs (8 k-points, spin-polarised): from 2.7 min (75 atoms, 12 steps) to 6.8 min (75 atoms, 25 steps) on 16 vCPUs (AMD EPYC), summing to 32 min.", "r²SCAN single point, 11 runs (spin-polarised): from 18 s (38 atoms, 16 k-points) to 3.2 min (75 atoms, 18 k-points) on 16 vCPUs (AMD EPYC), summing to 14 min.", "Together these used 13 vCPU-hours.", "Its runs, timed or not, include those on the perfect crystal, but not any shared ones behind its element's energy."]}}